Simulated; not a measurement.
{"formula": "C20H25NO5", "space_group": "P1", "property": "electric field gradients and quadrupole couplings", "method": {"name": "r²SCAN+rVV10", "program": "dft", "known_error": "In our tests on 74 crystals, 83 quadrupole couplings of various elements lay typically 10% from the measured ones, and within 25% four times in five, though small ones can be far off."}, "notes": ["The gradients are for atoms at rest. Vzz is the tensor's principal value of largest size. A coupling is the size of eQVzz/h, for the isotope's tabulated quadrupole moment Q (Stone, IAEA, INDC(NDS)-0833, 2021). A site's number counts its element's sites in the structure's order.", "Our tests had no ²H, and no ¹⁴N in a molecule. Where water or a CH₃, NH₃ or NH₄ group turns, a measured coupling is an average, and can be far smaller.", "The remaining notes are on the crystal's structure and ground state.", "In a crystal of molecules, the gap in r²SCAN+rVV10 was typically 35 to 45% narrower than by G₀W₀ in our tests."], "caution": "Some of these results are doubtful; see the notes after them.", "values": {"sites": {"C1": {"Vzz_1e21_V_per_m2": 2.23, "asymmetry": 0.33}, "C2": {"Vzz_1e21_V_per_m2": 1.92, "asymmetry": 0.32}, "C3": {"Vzz_1e21_V_per_m2": 0.65, "asymmetry": 0.54}, "C4": {"Vzz_1e21_V_per_m2": 4.15, "asymmetry": 0.08}, "C5": {"Vzz_1e21_V_per_m2": 0.77, "asymmetry": 0.52}, "C6": {"Vzz_1e21_V_per_m2": 1.75, "asymmetry": 0.63}, "C7": {"Vzz_1e21_V_per_m2": 4.24, "asymmetry": 0.15}, "C8": {"Vzz_1e21_V_per_m2": 3.63, "asymmetry": 0.21}, "C9": {"Vzz_1e21_V_per_m2": -3.07, "asymmetry": 0.87}, "C10": {"Vzz_1e21_V_per_m2": 3.68, "asymmetry": 0.27}, "C11": {"Vzz_1e21_V_per_m2": -0.83, "asymmetry": 0.95}, "C12": {"Vzz_1e21_V_per_m2": 1.6, "asymmetry": 0.74}, "C13": {"Vzz_1e21_V_per_m2": 2.23, "asymmetry": 0.36}, "C14": {"Vzz_1e21_V_per_m2": -3.28, "asymmetry": 0.61}, "C15": {"Vzz_1e21_V_per_m2": 4.18, "asymmetry": 0.08}, "C16": {"Vzz_1e21_V_per_m2": -0.69, "asymmetry": 0.42}, "C17": {"Vzz_1e21_V_per_m2": 1.93, "asymmetry": 0.2}, "C18": {"Vzz_1e21_V_per_m2": -2.65, "asymmetry": 0.67}, "C19": {"Vzz_1e21_V_per_m2": 2.02, "asymmetry": 0.37}, "C20": {"Vzz_1e21_V_per_m2": 4.6, "asymmetry": 0.09}, "H1": {"Vzz_1e21_V_per_m2": 2.76, "asymmetry": 0.03, "isotope": "2H", "quadrupole_coupling_size_MHz": 0.191, "highest_NQR_line_MHz": 0.144}, "H2": {"Vzz_1e21_V_per_m2": 2.68, "asymmetry": 0.08, "isotope": "2H", "quadrupole_coupling_size_MHz": 0.185, "highest_NQR_line_MHz": 0.142}, "H3": {"Vzz_1e21_V_per_m2": 2.81, "asymmetry": 0.07, "isotope": "2H", "quadrupole_coupling_size_MHz": 0.194, "highest_NQR_line_MHz": 0.149}, "H4": {"Vzz_1e21_V_per_m2": 2.64, "asymmetry": 0.07, "isotope": "2H", "quadrupole_coupling_size_MHz": 0.182, "highest_NQR_line_MHz": 0.14}, "H5": {"Vzz_1e21_V_per_m2": 2.55, "asymmetry": 0.05, "isotope": "2H", "quadrupole_coupling_size_MHz": 0.176, "highest_NQR_line_MHz": 0.134}, "H6": {"Vzz_1e21_V_per_m2": 2.79, "asymmetry": 0.08, "isotope": "2H", "quadrupole_coupling_size_MHz": 0.193, "highest_NQR_line_MHz": 0.148}, "H7": {"Vzz_1e21_V_per_m2": 2.72, "asymmetry": 0.08, "isotope": "2H", "quadrupole_coupling_size_MHz": 0.188, "highest_NQR_line_MHz": 0.145}, "H8": {"Vzz_1e21_V_per_m2": 2.65, "asymmetry": 0.05, "isotope": "2H", "quadrupole_coupling_size_MHz": 0.183, "highest_NQR_line_MHz": 0.14}, "H9": {"Vzz_1e21_V_per_m2": 2.68, "asymmetry": 0.08, "isotope": "2H", "quadrupole_coupling_size_MHz": 0.185, "highest_NQR_line_MHz": 0.142}, "H10": {"Vzz_1e21_V_per_m2": 2.66, "asymmetry": 0.05, "isotope": "2H", "quadrupole_coupling_size_MHz": 0.184, "highest_NQR_line_MHz": 0.14}, "H11": {"Vzz_1e21_V_per_m2": 2.74, "asymmetry": 0.03, "isotope": "2H", "quadrupole_coupling_size_MHz": 0.189, "highest_NQR_line_MHz": 0.143}, "H12": {"Vzz_1e21_V_per_m2": 2.73, "asymmetry": 0.09, "isotope": "2H", "quadrupole_coupling_size_MHz": 0.188, "highest_NQR_line_MHz": 0.145}, "H13": {"Vzz_1e21_V_per_m2": 2.67, "asymmetry": 0.03, "isotope": "2H", "quadrupole_coupling_size_MHz": 0.184, "highest_NQR_line_MHz": 0.14}, "H14": {"Vzz_1e21_V_per_m2": 2.73, "asymmetry": 0.1, "isotope": "2H", "quadrupole_coupling_size_MHz": 0.188, "highest_NQR_line_MHz": 0.146}, "H15": {"Vzz_1e21_V_per_m2": 2.66, "asymmetry": 0.04, "isotope": "2H", "quadrupole_coupling_size_MHz": 0.184, "highest_NQR_line_MHz": 0.139}, "H16": {"Vzz_1e21_V_per_m2": 2.82, "asymmetry": 0.01, "isotope": "2H", "quadrupole_coupling_size_MHz": 0.195, "highest_NQR_line_MHz": 0.147}, "H17": {"Vzz_1e21_V_per_m2": 2.79, "asymmetry": 0.03, "isotope": "2H", "quadrupole_coupling_size_MHz": 0.193, "highest_NQR_line_MHz": 0.146}, "H18": {"Vzz_1e21_V_per_m2": 2.7, "asymmetry": 0.08, "isotope": "2H", "quadrupole_coupling_size_MHz": 0.187, "highest_NQR_line_MHz": 0.144}, "H19": {"Vzz_1e21_V_per_m2": 2.89, "asymmetry": 0.08, "isotope": "2H", "quadrupole_coupling_size_MHz": 0.199, "highest_NQR_line_MHz": 0.153}, "H20": {"Vzz_1e21_V_per_m2": 2.91, "asymmetry": 0.1, "isotope": "2H", "quadrupole_coupling_size_MHz": 0.201, "highest_NQR_line_MHz": 0.156}, "H21": {"Vzz_1e21_V_per_m2": 2.71, "asymmetry": 0.08, "isotope": "2H", "quadrupole_coupling_size_MHz": 0.187, "highest_NQR_line_MHz": 0.144}, "H22": {"Vzz_1e21_V_per_m2": 2.71, "asymmetry": 0.06, "isotope": "2H", "quadrupole_coupling_size_MHz": 0.187, "highest_NQR_line_MHz": 0.143}, "H23": {"Vzz_1e21_V_per_m2": 2.67, "asymmetry": 0.07, "isotope": "2H", "quadrupole_coupling_size_MHz": 0.185, "highest_NQR_line_MHz": 0.142}, "H24": {"Vzz_1e21_V_per_m2": 2.7, "asymmetry": 0.04, "isotope": "2H", "quadrupole_coupling_size_MHz": 0.187, "highest_NQR_line_MHz": 0.142}, "H25": {"Vzz_1e21_V_per_m2": 2.83, "asymmetry": 0.07, "isotope": "2H", "quadrupole_coupling_size_MHz": 0.196, "highest_NQR_line_MHz": 0.15}, "O1": {"Vzz_1e21_V_per_m2": 17.9, "asymmetry": 0.94, "isotope": "17O", "quadrupole_coupling_size_MHz": 11.1, "highest_NQR_line_MHz": 2.96}, "O2": {"Vzz_1e21_V_per_m2": -19.3, "asymmetry": 0.57, "isotope": "17O", "quadrupole_coupling_size_MHz": 12.0, "highest_NQR_line_MHz": 3.4}, "O3": {"Vzz_1e21_V_per_m2": 17.5, "asymmetry": 0.8, "isotope": "17O", "quadrupole_coupling_size_MHz": 10.8, "highest_NQR_line_MHz": 2.96}, "O4": {"Vzz_1e21_V_per_m2": 18.4, "asymmetry": 0.94, "isotope": "17O", "quadrupole_coupling_size_MHz": 11.4, "highest_NQR_line_MHz": 3.04}, "O5": {"Vzz_1e21_V_per_m2": 17.5, "asymmetry": 0.73, "isotope": "17O", "quadrupole_coupling_size_MHz": 10.8, "highest_NQR_line_MHz": 3.0}, "N": {"Vzz_1e21_V_per_m2": -11.5, "asymmetry": 0.04, "Vzz_axis": "at 72° to its shortest bond (to C)", "isotope": "14N", "quadrupole_coupling_size_MHz": 5.68, "highest_NQR_line_MHz": 4.31}}}, "structure": {"cell": {"a": 7.358, "b": 7.659, "c": 8.344, "alpha": 83.65, "beta": 70.01, "gamma": 71.46}, "sites": [["C", "1a", 0, 0, 0], ["C", "1a", 0.0025, 0.6872, 0.995], ["C", "1a", 0.0537, 0.5005, 0.0792], ["C", "1a", 0.205, 0.2848, 0.618], ["C", "1a", 0.2776, 0.4297, 0.0672], ["C", "1a", 0.2883, 0.7509, 0.0297], ["C", "1a", 0.3255, 0.2412, 0.1579], ["C", "1a", 0.3384, 0.5751, 0.1305], ["C", "1a", 0.3865, 0.2527, 0.3184], ["C", "1a", 0.4262, 0.4369, 0.3238], ["C", "1a", 0.4186, 0.7189, 0.8367], ["C", "1a", 0.4271, 0.3895, 0.8921], ["C", "1a", 0.4966, 0.5203, 0.7802], ["C", "1a", 0.5326, 0.2047, 0.8796], ["C", "1a", 0.5505, 0.9344, 0.3525], ["C", "1a", 0.5491, 0.4917, 0.1496], ["C", "1a", 0.6608, 0.4514, 0.6344], ["C", "1a", 0.6916, 0.1336, 0.7313], ["C", "1a", 0.75, 0.2618, 0.6075], ["C", "1a", 0.9439, 0.8791, 0.5696], ["H", "1a", 0.0182, 0.4003, 0.0204], ["H", "1a", 0.0731, 0.9278, 0.5561], ["H", "1a", 0.0539, 0.092, 0.0508], ["H", "1a", 0.0539, 1.0095, 0.8597], ["H", "1a", 0.0723, 0.6736, 0.855], ["H", "1a", 0.0755, 0.249, 0.7088], ["H", "1a", 0.1799, 0.4324, 0.6283], ["H", "1a", 0.1929, 0.1913, 0.2031], ["H", "1a", 0.3435, 0.2081, 0.6466], ["H", "1a", 0.3261, 0.8575, 0.0774], ["H", "1a", 0.3283, 0.8066, 0.7609], ["H", "1a", 0.4754, 0.9117, 0.4876], ["H", "1a", 0.4699, 0.4442, 0.4344], ["H", "1a", 0.4679, 0.904, 0.2777], ["H", "1a", 0.5488, 0.77, 0.8108], ["H", "1a", 0.6135, 0.5982, 0.16], ["H", "1a", 0.6616, 0.384, 0.0618], ["H", "1a", 0.7063, 0.8438, 0.313], ["H", "1a", 0.7263, 0.5449, 0.5423], ["H", "1a", 0.8763, 0.2143, 0.4926], ["H", "1a", 0.8348, 0.0472, 0.0435], ["H", "1a", 0.8393, 0.7444, 0.0189], ["H", "1a", 0.8974, 0.9187, 0.4562], ["H", "1a", 0.9628, 0.51, 0.2148], ["H", "1a", 0.9868, 0.7302, 0.5818], ["O", "1a", 0.2138, 0.2386, 0.4543], ["O", "1a", 0.2477, 0.587, 0.3165], ["O", "1a", 0.4793, 0.1101, 0.0289], ["O", "1a", 0.5643, 0.1175, 0.3242], ["O", "1a", 0.7805, 0.9489, 0.7216], ["N", "1a", 0.0684, 0.8148, 0.0627]], "relaxed_in": "r²SCAN+rVV10", "starting_structure": "a measured one from the Crystallography Open Database"}, "ground_state": {"method": "r²SCAN+rVV10", "program": "dft", "energy_above_hull_meV_per_atom": 233, "magnetic_order": "none"}, "notes_on_the_results": {"notes": ["By Löwdin's projections, N's p orbital along the axis of Vzz holds 1.69 electrons, and the two across it 1.12 each on average. These counts move charge from anions to cations, so they compare only between sites with like neighbours, and to about 0.03 electron. In our tests such counts followed large changes of a gradient, but not always those of about 10%.", "Where the asymmetry is near 1, Vzz's sign and axis say little."]}, "run_times": {"this_property": ["r²SCAN+rVV10 single point with electric field gradients (51 atoms, 100 k-points): 28 s on 16 vCPUs (AMD EPYC).", "r²SCAN+rVV10 single point (51 atoms, 100 k-points): 39 s on 16 vCPUs (AMD EPYC).", "Together these used 18 vCPU-minutes."]}}